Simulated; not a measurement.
{"what": "The passage of one Zr atom through monolayer 1H-MoS₂ with Nb in place of one Mo.", "series": ["Metals through monolayer 1H-MoS₂ with Nb in place of one Mo (the metal changes)", "Zr through openings in monolayer 1H-MoS₂ (the opening changes)"], "method": "Plane-wave PAW DFT in our DFT code, with a smooth cutoff about 450 eV, Gaussian smearing of 0.01 eV, a dipole correction and a search for lower electronic states at each minimum and top. Structures, and every value that names no other method, are from r²SCAN+rVV10 on Γ alone, at its own lattice constant. The values of HSE06+rVV10, rev-vdW-DF2, RPBE are single points at those structures, and not their own minima or saddles. HSE06's rVV10 has our DFT code's own fitted damping. RPBE has no dispersion. Each value under energies includes the change that r²SCAN+rVV10 gave on a Γ-centred 3×3 k-mesh. The periodic cell is neutral, with one guest, and the sheet free-standing, with no substrate, metal film or field. Energies are static, with no zero-point or thermal terms, and with collinear spin and no spin–orbit coupling.", "search": "The learned potential PET-MAD-S 1.6 proposed the structures: it dropped the atom on up to ten spots of each face (or of one, where they're alike) and put it at 16 random places in the sheet, all within 2.4 Å of the defect's middle, and relaxed 10 ways through, of which 3 had their minima relaxed in DFT. The minima and tops given here were then relaxed in r²SCAN+rVV10, with every atom free and the cell fixed, the tops by a climbing elastic band. The atom was also dropped into the widest channel in r²SCAN+rVV10 itself. The path is the lowest over all those hops, which may be joined through copies by symmetry. Hops that looked far lower than the highest weren't climbed. No path was tried on which the atom stays behind in place of one of the sheet's, so a lower route may exist.", "lab_check": "The barriers are unchecked, as we found no measured one for a metal's passage through a known opening. Against related measurements, mostly on supported sheets or bulk crystals, r²SCAN+rVV10 missed two of our marks. Taking a top under the free atom's energy plus 0.3 eV as passable, it gave 4 of 5 reported outcomes (3 of them inferred with DFT's help), but not the only one that was blocked, Au at bilayer silica. For K on graphene it gave a binding 46% (0.46 eV) stronger, and a height just over 7% lower, than those on graphite, against marks of 25% and 7%. It met our marks on 6 bond lengths in graphene's holes (1.2% off on average; 4 are EXAFS fits of N-doped carbon powders) and on adatoms' sites and magnetism (5 of 6 right, but not Co's site).", "known_errors": "The search can miss a lower path or minimum. A second one, with other random starts and twice the effort, moved 5 of 58 random cases' barriers by over 0.1 eV: one down by 0.4 eV (53%), and four up by 8 to 14%. Another learned potential led DFT to a barrier over 0.1 eV lower in 2 of 27 (by 4 to 5%), and to such a deeper minimum in 1 of 28 (by 7% of its binding). Cells about twice as large moved 10 barriers by 0.05 eV on average (1.5% of their mean, but 45% of the smallest), and their binding energies by up to 7%, though the cases that depend most on the k-mesh weren't among them. In 4 cases VASP, on the same structures, differed by up to 0.02 eV in the barrier (at most 8%) and up to 0.13 eV in the binding energy (29% of that one).", "definitions": "A minimum counts if the guest has pulled none of the sheet's atoms from its place and lies within 3.2 Å of the defect's axis, or else only where no other was found. A landing is the lowest such one that an atom dropped from that side relaxed into, which can lie within the sheet, or at which the proposed paths stopped at over 2.1 Å from the middle on that side, if the way from there has the same top. A barrier is the path's top over that landing, so it leaves out the energy to get away again afterwards. The binding energy is the free atom's and the empty sheet's, less that of the deepest minimum that counts, which needn't lie on the path. A height is over the sheet's middle plane, as that lies about the atom. The solid metal is hcp Zr.", "empty_sheet": {"cell": "Mo26S54Nb1", "unstrained_lattice_constant_A": 3.172, "faces_are_alike": true, "widest_straight_channel_radius_to_the_nuclei_A": 1.82, "cell_moment_muB": {"r²SCAN+rVV10": 1.0, "HSE06+rVV10": 1.0, "rev-vdW-DF2": 1.0, "RPBE": 1.0}, "highest_filled_and_lowest_empty_level_from_the_upper_vacuum_eV": {"r²SCAN+rVV10": [-6.12, -5.98], "HSE06+rVV10": [-6.37, -6.03]}, "about": "This is the lowest form that was found from starts near the plain cut. One whose atoms have hopped to other sites could be lower.", "largest_move_as_the_opening_relaxed_A": 0.05}, "free_atom_moment_muB": {"r²SCAN+rVV10": 4.0, "HSE06+rVV10": 4.0, "rev-vdW-DF2": 2.0, "RPBE": 2.0}, "outcome": "In r²SCAN+rVV10 the cell's moment is 3 μB at the upper landing and 1 at the top, so the barrier assumes that the spin changes freely on the way.", "energies": {"barrier_from_above_eV": {"r²SCAN+rVV10": 3.43, "HSE06+rVV10": 2.8, "rev-vdW-DF2": 3.25, "RPBE": 3.64}, "binding_energy_eV": {"r²SCAN+rVV10": 4.43, "HSE06+rVV10": 4.74, "rev-vdW-DF2": 4.6, "RPBE": 3.9}, "top_over_the_free_atom_eV": {"r²SCAN+rVV10": -1.01, "HSE06+rVV10": -1.94, "rev-vdW-DF2": -1.35, "RPBE": -0.27}, "deepest_minimum_over_the_solid_metal_eV": {"r²SCAN+rVV10": 1.52}, "top_over_the_solid_metal_eV": {"r²SCAN+rVV10": 4.95}, "deepest_minimum_over_an_adatom_on_the_perfect_sheet_eV": {"r²SCAN+rVV10": -1.48, "HSE06+rVV10": -1.61, "rev-vdW-DF2": -1.2, "RPBE": -1.38}, "top_over_an_adatom_on_the_perfect_sheet_eV": {"r²SCAN+rVV10": 1.95, "HSE06+rVV10": 1.19, "rev-vdW-DF2": 2.05, "RPBE": 2.26}}, "agreement": {"barrier_from_above": "The 4 functionals span 0.84 eV (24% of r²SCAN+rVV10's value), and agree on the sign.", "binding_energy": "The 4 functionals span 0.84 eV (19% of r²SCAN+rVV10's value), and agree on the sign.", "top_over_the_free_atom": "The 4 functionals span 1.67 eV (165% of r²SCAN+rVV10's value), and agree on the sign."}, "rates": {"about": "log₁₀ of the passages a second of an atom at the upper landing, by Arrhenius's law with an assumed, and not calculated, attempt frequency of 10¹³ per second. It leaves out getting away on the far side, and the atom's leaving by easier ways.", "at_100_C": {"r²SCAN+rVV10": -33.3, "HSE06+rVV10": -24.8, "rev-vdW-DF2": -30.9, "RPBE": -36.2, "spread_in_decades": 11.3}, "at_400_C": {"r²SCAN+rVV10": -12.7, "HSE06+rVV10": -8.0, "rev-vdW-DF2": -11.3, "RPBE": -14.3, "spread_in_decades": 6.3}}, "landing_from_above": {"height_A": 3.26, "nearest_neighbours_A": {"S": [2.53, 2.53, 2.54], "Nb": [3.27]}, "guest_hirshfeld_moment_muB": 1.94, "guest_bader_charge_e": 1.17, "largest_move_of_a_sheet_atom_A": 0.05, "cell_moment_muB": {"r²SCAN+rVV10": 3.0, "HSE06+rVV10": 3.0, "rev-vdW-DF2": 3.0, "RPBE": 3.0}, "highest_filled_and_lowest_empty_level_from_the_upper_vacuum_eV": {"r²SCAN+rVV10": [-4.05, -3.81], "HSE06+rVV10": [-4.11, -3.69]}}, "top_of_the_path": {"height_A": 0.58, "nearest_neighbours_A": {"S": [2.31, 2.42, 2.62, 2.65], "Mo": [2.5, 2.84, 3.34, 3.41], "Nb": [2.88]}, "guest_hirshfeld_moment_muB": 0.21, "guest_bader_charge_e": 1.68, "sheet_bonds_opened": ["Mo–Nb from 3.20 to 4.92 Å", "Mo–S from 2.40 to 4.73 Å", "Mo–S from 2.40 to 3.87 Å"], "sheet_bonds_made": ["Mo–S from 3.96 to 2.46 Å", "Mo–S from 3.96 to 2.49 Å"], "largest_move_of_a_sheet_atom_A": 1.65, "cell_moment_muB": {"r²SCAN+rVV10": 1.0, "HSE06+rVV10": 1.0, "rev-vdW-DF2": 1.0, "RPBE": 1.0}, "highest_filled_and_lowest_empty_level_from_the_upper_vacuum_eV": {"r²SCAN+rVV10": [-5.72, -5.07], "HSE06+rVV10": [-6.0, -4.89]}, "energy_of_bending_the_sheet_alone_eV": 7.85}, "lower_minimum_with_an_atom_of_the_sheet_out_of_its_place": {"under_the_deepest_that_counts_eV": 0.52, "height_A": -2.48, "from_the_axis_A": 2.63, "nearest_neighbours_A": {"S": [2.22, 2.62, 2.62], "Mo": [2.97, 2.97], "Nb": [3.57]}, "sheet_bonds_opened": ["Nb–S from 2.45 to 4.43 Å", "Mo–S from 2.40 to 4.79 Å", "Mo–S from 2.40 to 4.80 Å"]}, "path": {"about": "From above to below, in r²SCAN+rVV10, without the finer mesh. Energies count from the landing from above, and the images' include the smearing's entropy.", "steps": [{"minimum_eV": 0.0, "height_A": 3.26, "nearest_neighbours_A": {"S": [2.53, 2.53, 2.54], "Nb": [3.27]}}, {"hop": "not climbed, as it looked far lower than the highest"}, {"minimum_eV": 0.17, "height_A": 2.74, "nearest_neighbours_A": {"S": [2.3, 2.34, 2.34], "Mo": [3.29, 3.29], "Nb": [3.34]}}, {"hop": "climbed", "top_eV": 3.37, "images_height_A": [2.74, 2.6, 1.54, 0.58, -1.12, -1.55, -2.59, -2.57, -2.48], "images_eV": [0.17, 0.38, 1.44, 3.37, 2.96, 1.38, 0.48, 0.43, -0.52], "images_cell_moment_muB": [1.0, 1.0, 1.0, 1.0, 1.0, 1.0, 1.0, 1.0, 1.0]}, {"minimum_eV": -0.52, "height_A": -2.48, "nearest_neighbours_A": {"S": [2.22, 2.62, 2.62], "Mo": [2.97, 2.97], "Nb": [3.57]}}, {"hop": "not climbed, as it looked far lower than the highest"}, {"minimum_eV": 0.17, "height_A": -2.74, "nearest_neighbours_A": {"S": [2.3, 2.34, 2.34], "Mo": [3.29, 3.29], "Nb": [3.34]}}, {"hop": "not climbed, as it looked far lower than the highest"}, {"minimum_eV": 0.0, "height_A": -3.26, "nearest_neighbours_A": {"S": [2.53, 2.53, 2.54], "Nb": [3.27]}}], "crosses_this_far_from_the_axis_A": 2.6, "higher_paths_tops_eV": [4.18]}, "structures": {"about": "Cartesian positions in Å, from r²SCAN+rVV10, of the guest and of 24 of the sheet's atoms about its way.", "cell": [[14.276, 8.242, 0.0], [-14.276, 8.242, 0.0], [0.0, 0.0, 17.0]], "empty": ["Mo 3.20 -0.01 0.00", "S -3.17 1.83 1.55", "S -3.17 1.83 -1.55", "Nb 0.00 0.00 0.00", "S 1.63 -0.94 1.56", "S 1.63 -0.94 -1.56", "Mo -1.59 2.78 0.00", "S 0.00 1.88 1.56", "S 0.00 1.88 -1.56", "Mo 1.59 2.78 0.00", "Mo 0.00 -5.49 0.00", "Mo -1.61 -2.77 0.00", "S 0.00 -3.66 1.55", "S 0.00 -3.66 -1.55", "Mo 1.61 -2.77 0.00", "S 3.19 -3.68 1.55", "Mo -4.78 -2.76 0.00", "S -3.19 -3.68 1.55", "S -3.19 -3.68 -1.55", "S -4.78 -0.92 1.55", "S -4.78 -0.92 -1.55", "Mo -3.20 -0.01 0.00", "S -1.63 -0.94 1.56", "S -1.63 -0.94 -1.56"], "landing_from_above": ["Zr 0.00 -0.02 3.28", "Mo 3.20 0.01 0.01", "S -3.19 1.84 1.57", "S -3.18 1.84 -1.55", "Nb 0.00 0.00 0.01", "S 1.65 -0.95 1.61", "S 1.62 -0.93 -1.56", "Mo -1.61 2.76 0.01", "S 0.00 1.90 1.61", "S 0.00 1.86 -1.56", "Mo 1.61 2.76 0.01", "Mo 0.00 -5.50 0.00", "Mo -1.59 -2.77 0.01", "S 0.00 -3.68 1.57", "S 0.00 -3.67 -1.55", "Mo 1.59 -2.77 0.01", "S 3.19 -3.69 1.56", "Mo -4.76 -2.75 0.00", "S -3.19 -3.69 1.56", "S -3.17 -3.67 -1.56", "S -4.79 -0.92 1.56", "S -4.76 -0.91 -1.56", "Mo -3.20 0.01 0.01", "S -1.65 -0.95 1.60", "S -1.62 -0.93 -1.56"], "top_of_the_path": ["Zr -1.63 -2.04 0.71", "Mo 3.19 0.01 0.03", "S -3.24 2.08 1.63", "S -3.18 1.91 -1.51", "Nb 0.09 0.20 0.16", "S 1.68 -0.90 1.65", "S 1.57 -0.88 -1.49", "Mo -1.60 2.86 0.03", "S 0.04 2.10 1.65", "S 0.00 1.95 -1.53", "Mo 1.59 2.86 0.01", "Mo 0.44 -5.73 -0.07", "Mo -1.57 -4.42 -0.08", "S 0.13 -3.82 1.59", "S 0.15 -3.77 -1.58", "Mo 1.65 -2.73 0.05", "S 3.23 -3.69 1.56", "Mo -4.83 -2.71 0.05", "S -3.32 -3.84 1.59", "S -3.31 -3.72 -1.55", "S -4.82 -0.88 1.64", "S -4.72 -0.85 -1.46", "Mo -3.26 0.21 0.16", "S -1.63 -0.24 2.15", "S -1.61 -0.76 -1.34"]}, "run_times": ["relaxation with r²SCAN+rVV10 in our DFT code (3 atoms): 6 s on 8 vCPUs (AMD EPYC).", "starting structures, relaxed by the learned potential PET-MAD-S 1.6 (81 atoms): 45 s on 4 vCPUs (AMD EPYC).", "r²SCAN+rVV10 relaxations in our DFT code, with searches for lower electronic states, 17 runs (81 to 82 atoms): 121 to 772 s each on 16 vCPUs (AMD EPYC, Intel Xeon).", "a search for resting places and paths, by the learned potential PET-MAD-S 1.6 (82 atoms): 1,754 s on 8 vCPUs (Intel Xeon).", "r²SCAN+rVV10 climbing elastic band in our DFT code, with a search for lower electronic states at its top, 4 runs (82 atoms): 1,349 to 3,317 s each on 16 vCPUs (Intel Xeon).", "single points in our DFT code, with searches for lower electronic states, by r²SCAN+rVV10, rev-vdW-DF2, RPBE, 4 runs (1 to 82 atoms): 116 to 803 s each on 16 vCPUs (AMD EPYC, AMD EPYC 9755).", "HSE06+rVV10 single point in our DFT code, started from r²SCAN+rVV10's, with searches for lower electronic states, 2 runs (82 atoms): 30 to 33 s each on one H100.", "single points in our DFT code, with searches for lower electronic states, by r²SCAN+rVV10 (81 atoms): 610 s on 16 vCPUs (Intel Xeon).", "HSE06+rVV10 single point in our DFT code, started from r²SCAN+rVV10's, with searches for lower electronic states, 2 runs (1 to 81 atoms): 15 to 78 s each on one H200.", "r²SCAN+rVV10 single points of the free atom in our DFT code, from 2 starts of its spin, with searches for lower electronic states (1 atoms): 251 s on 8 vCPUs (Intel Xeon).", "rev-vdW-DF2 single points of the free atom in our DFT code, from 2 starts of its spin, with searches for lower electronic states (1 atoms): 97 s on 8 vCPUs (AMD EPYC).", "RPBE single points of the free atom in our DFT code, from 2 starts of its spin, with searches for lower electronic states (1 atoms): 145 s on 8 vCPUs (Intel Xeon).", "HSE06+rVV10 single points of the free atom in our DFT code, from 2 starts of its spin, with searches for lower electronic states (1 atoms): 185 s on 8 vCPUs (AMD EPYC).", "r²SCAN+rVV10 relaxation of the solid metal in our DFT code (2 atoms): 18 s on 8 vCPUs (Intel Xeon)."]}